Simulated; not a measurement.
{"formula": "CaY5Se6", "space_group": "C2/m", "property": "surface energy and work function", "of": {"face": "(1 3 1)", "termination": "CaY5Se6, with CaY5Se6 at 2.89 Å beneath it as cut"}, "method": {"name": "r²SCAN on a slab", "program": "dft", "known_error": "In our r²SCAN tests, work functions were 0.2 eV too low on average and up to 0.7 (37 faces of 16 crystals), and five elements' mean surface energies within 21% of measurement; compounds' are untested."}, "notes": ["The surface stress is rough: in our test on one face of a metal, it went from 0.8 to 1.9 N/m with the mesh and the thickness.", "The cut breaks 10.0 Y–Se (2.88 to 2.90 Å) and 2.0 Ca–Se (2.89 Å) bonds per nm², for the two new faces together.", "The slab is bare and stoichiometric. A learned potential (PET-OMat) chose its cut and starting positions, from which r²SCAN relaxed it. A reconstruction may have been missed, and no other thickness was tried."], "values": {"surface_energy_J_per_m2": 0.52, "work_function_eV": 2.51, "tensile_surface_stress_averaged_over_directions_N_per_m": 1.8, "outer_atoms_move_out_from_slab_middle_A": {"Y": -0.22, "Se": {"least": 0.16, "greatest": 0.36}, "Ca": -0.04}}, "structure": {"cell": {"a": 7.053, "b": 12.279, "c": 7.084, "beta": 109.46}, "sites": [["Ca", "2a", 0, 0, 0], ["Y", "2d", 0, 0.5, 0.5], ["Y", "4g", 0, 0.3325, 0], ["Y", "4h", 0, 0.1656, 0.5], ["Se", "4i", 0.2507, 0, 0.752], ["Se", "8j", 0.2495, 0.3335, 0.7485]], "relaxed_in": "r²SCAN", "starting_structure": "a calculated one from the Alexandria database", "slab": {"atoms": 48, "thickness_A": 11.6, "surface_cell": {"a": 9.15, "b": 11.54, "gamma": 108.6}}}, "ground_state": {"method": "r²SCAN", "program": "dft", "energy_above_hull_meV_per_atom": 10, "magnetic_order": "none"}, "run_times": {"this_property": ["The learned potential PET-OMat, first guess at the structure, which DFT may not use (12 atoms): 10 s on 4 vCPUs (Intel Xeon).", "The learned potential PET-OMat, screening and relaxations of candidate slabs, 3 runs (at most 112 atoms): from 35 s (1 face) to 3.6 min (17 faces) on 16 vCPUs, summing to 5.1 min.", "r²SCAN relaxation in a fixed cell, 4 runs (cell with vacuum): from 68 s (24 atoms, 36 k-points, 6 steps) to 3.9 min (48 atoms, 18 k-points, 5 steps) on 16 vCPUs (Intel Xeon), summing to 8.5 min.", "r²SCAN single point, 8 runs: from 33 s (12 atoms, 640 k-points) to 3.1 min (48 atoms, 35 k-points, cell with vacuum) on 16 vCPUs (Intel Xeon), summing to 15 min.", "Together these used 7.5 vCPU-hours.", "These runs were for 4 cuts of its faces together."]}}